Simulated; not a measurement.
{"formula": "CaGeO3", "space_group": "Pnma", "property": "cell", "units": {"volume": "Å³ per atom", "a": "Å", "b": "Å", "c": "Å"}, "notes": ["A calculated cell leaves out zero-point and thermal expansion, unless its method names them.", "The starting structure is a calculated one from the Materials Project, with 20 atoms in the primitive cell.", "A method without structure_from relaxed the crystal itself. Its time sums all of its runs on this crystal, with any search of magnetic orders. A method with structure_from starts from that ground state, whose runs its time leaves out, and so does one with relaxed_again_from, which then relaxes the crystal by its own method. Runs on elements and free atoms, which many crystals share, are mostly left out too. Machines differ, so like runs' times can differ severalfold. K-points are counted before symmetry."], "calculated": {"the local density approximation": [{"method": "LDA", "program": "our DFT code", "values": {"volume": 10.06, "a": 5.249, "b": 7.373, "c": 5.2}, "vCPU_hours": 0.057, "longest_run": "Our DFT code, LDA single point with band energies (20 atoms, 54 k-points, bands at 81 k-points): 15 s on 4 vCPUs (AMD EPYC)"}], "GGAs": [{"method": "AM05", "program": "VASP 6.6.1", "values": {"volume": 10.4, "a": 5.304, "b": 7.454, "c": 5.261}}, {"method": "BLYP", "program": "our DFT code", "values": {"volume": 11.13, "a": 5.436, "b": 7.616, "c": 5.375}, "vCPU_hours": 0.054, "longest_run": "Our DFT code, BLYP single point with band energies (20 atoms, 36 k-points, bands at 73 k-points): 13 s on 4 vCPUs (AMD EPYC)"}, {"method": "PBE", "program": "our DFT code", "values": {"volume": 10.79, "a": 5.373, "b": 7.545, "c": 5.324}, "vCPU_hours": 0.056, "longest_run": "Our DFT code, PBE single point with band energies (20 atoms, 54 k-points, bands at 73 k-points): 12 s on 4 vCPUs (AMD EPYC)"}, {"method": "PBEsol", "program": "our DFT code", "values": {"volume": 10.4, "a": 5.304, "b": 7.454, "c": 5.26}, "vCPU_hours": 0.058, "longest_run": "Our DFT code, PBEsol single point with band energies (20 atoms, 54 k-points, bands at 81 k-points): 15 s on 4 vCPUs (AMD EPYC)"}, {"method": "revPBE", "program": "our DFT code", "values": {"volume": 11.02, "a": 5.41, "b": 7.599, "c": 5.363}, "vCPU_hours": 0.057, "longest_run": "Our DFT code, revPBE single point with band energies (20 atoms, 36 k-points, bands at 73 k-points): 14 s on 4 vCPUs (AMD EPYC)"}, {"method": "RPBE", "program": "our DFT code", "values": {"volume": 11.11, "a": 5.423, "b": 7.619, "c": 5.377}, "vCPU_hours": 0.056, "longest_run": "Our DFT code, RPBE single point with band energies (20 atoms, 36 k-points, bands at 73 k-points): 13 s on 4 vCPUs (AMD EPYC)"}, {"method": "PBEsol, at 300 K with vibrations, on the crystal relaxed again in that", "program": "Our DFT code; the learned potential PET-OMAD; the learned potential PET-MAD; the learned potential PET-OMat", "relaxed_again_from": "r²SCAN", "calculation": "quasi-harmonic phonons", "notes": ["Learned potentials only chose its wavevectors and screened its stability."], "values": {"volume": 10.54}, "details": {"volume": "and 10.40 without them"}, "vCPU_hours": 2.5, "longest_run": "Our DFT code, PBEsol single point (40 atoms, 60 k-points): 60 s on 16 vCPUs (Intel Xeon)"}], "GGAs with dispersion forces": [{"method": "BEEF-vdW", "program": "VASP 6.6.1", "values": {"volume": 10.88, "a": 5.383, "b": 7.567, "c": 5.342}}, {"method": "optB86b-vdW", "program": "VASP 6.6.1", "values": {"volume": 10.54, "a": 5.328, "b": 7.488, "c": 5.285}}, {"method": "optB88-vdW", "program": "VASP 6.6.1", "values": {"volume": 10.66, "a": 5.351, "b": 7.512, "c": 5.303}}, {"method": "PBE+D3", "program": "our DFT code", "values": {"volume": 10.56, "a": 5.332, "b": 7.493, "c": 5.286}, "vCPU_hours": 0.054, "longest_run": "Our DFT code, PBE+D3 single point with band energies (20 atoms, 54 k-points, bands at 73 k-points): 12 s on 4 vCPUs (AMD EPYC)"}, {"method": "rev-vdW-DF2", "program": "VASP 6.6.1", "values": {"volume": 10.55, "a": 5.33, "b": 7.489, "c": 5.286}}, {"method": "revPBE+D3", "program": "our DFT code", "values": {"volume": 10.56, "a": 5.33, "b": 7.495, "c": 5.289}, "vCPU_hours": 0.057, "longest_run": "Our DFT code, revPBE+D3 single point with band energies (20 atoms, 54 k-points, bands at 73 k-points): 13 s on 4 vCPUs (AMD EPYC)"}, {"method": "rVV10", "program": "VASP 6.6.1", "values": {"volume": 10.95, "a": 5.405, "b": 7.575, "c": 5.347}}, {"method": "vdW-DF-cx", "program": "VASP 6.6.1", "values": {"volume": 10.44, "a": 5.309, "b": 7.466, "c": 5.27}}, {"method": "vdW-DF2", "program": "VASP 6.6.1", "values": {"volume": 11.4, "a": 5.488, "b": 7.673, "c": 5.413}}, {"method": "vdW-DF3-opt2", "program": "VASP 6.6.1", "values": {"volume": 10.52, "a": 5.327, "b": 7.482, "c": 5.281}}], "meta-GGAs": [{"method": "LAK", "program": "VASP 6.6.1", "values": {"volume": 10.57, "a": 5.329, "b": 7.492, "c": 5.297}}, {"method": "MS2", "program": "VASP 6.6.1", "values": {"volume": 10.32, "a": 5.278, "b": 7.44, "c": 5.258}}, {"method": "revTPSS", "program": "VASP 6.6.1", "values": {"volume": 10.54, "a": 5.318, "b": 7.492, "c": 5.29}}, {"method": "r²SCAN", "program": "our DFT code", "values": {"volume": 10.36, "a": 5.285, "b": 7.449, "c": 5.261}, "vCPU_hours": 0.12, "longest_run": "Our DFT code, r²SCAN single point (20 atoms, 200 k-points): 21 s on 4 vCPUs (AMD EPYC)"}, {"method": "r²SCAN", "program": "VASP 6.6.1", "values": {"volume": 10.39, "a": 5.293, "b": 7.455, "c": 5.266}}, {"method": "r²SCAN+D3", "program": "our DFT code", "values": {"volume": 10.26, "a": 5.267, "b": 7.426, "c": 5.245}, "vCPU_hours": 0.099, "longest_run": "Our DFT code, r²SCAN+D3 single point (20 atoms, 200 k-points): 13 s on 4 vCPUs (AMD EPYC)"}, {"method": "r²SCAN+D4", "program": "our DFT code", "values": {"volume": 10.29, "a": 5.275, "b": 7.432, "c": 5.249}, "vCPU_hours": 0.19, "longest_run": "Our DFT code, r²SCAN+D4 single point with band energies (20 atoms, 54 k-points, bands at 81 k-points): 24 s on 16 vCPUs (Intel Xeon)"}, {"method": "r²SCAN+rVV10", "program": "our DFT code", "values": {"volume": 10.28, "a": 5.27, "b": 7.431, "c": 5.249}, "vCPU_hours": 0.15, "longest_run": "Our DFT code, r²SCAN+rVV10 single point (20 atoms, 54 k-points, spin-polarised): 12 s on 4 vCPUs (AMD EPYC)"}, {"method": "SCAN", "program": "VASP 6.6.1", "values": {"volume": 10.37, "a": 5.289, "b": 7.452, "c": 5.26}}, {"method": "r²SCAN, at 300 K with vibrations", "program": "Our DFT code; the learned potential PET-OMAD; the learned potential PET-MAD; the learned potential PET-OMat", "structure_from": "r²SCAN", "calculation": "quasi-harmonic phonons", "notes": ["Learned potentials only chose its wavevectors and screened its stability."], "values": {"volume": 10.49}, "details": {"volume": "and 10.36 without them"}, "vCPU_hours": 2.1, "longest_run": "Our DFT code, r²SCAN single point (40 atoms, 36 k-points): 33 s on 16 vCPUs (Intel Xeon)"}], "hybrid functionals": [{"method": "B3LYP", "program": "our DFT code", "values": {"volume": 10.61, "a": 5.339, "b": 7.503, "c": 5.299}, "vCPU_hours": 0.43, "longest_run": "Our DFT code, B3LYP relaxation (20 atoms, 24 k-points, 5 steps): 53 s on 16 vCPUs (Intel Xeon)"}, {"method": "HSE06", "program": "our DFT code", "values": {"volume": 10.33, "a": 5.282, "b": 7.441, "c": 5.256}, "vCPU_hours": 0.35, "longest_run": "Our DFT code, HSE06 relaxation (20 atoms, 24 k-points, 4 steps): 32 s on 16 vCPUs (Intel Xeon)"}, {"method": "HSE06+D3", "program": "our DFT code", "values": {"volume": 10.08, "a": 5.239, "b": 7.383, "c": 5.214}, "vCPU_hours": 0.45, "longest_run": "Our DFT code, HSE06+D3 relaxation (20 atoms, 24 k-points, 5 steps): 35 s on 16 vCPUs (AMD EPYC)"}, {"method": "HSEsol", "program": "our DFT code", "values": {"volume": 10.08, "a": 5.241, "b": 7.381, "c": 5.212}, "vCPU_hours": 1.3, "longest_run": "Our DFT code, HSEsol relaxation (20 atoms, 24 k-points, 5 steps): 3.4 min on 16 vCPUs (Intel Xeon)"}, {"method": "PBE0", "program": "our DFT code", "values": {"volume": 10.32, "a": 5.281, "b": 7.44, "c": 5.255}, "vCPU_hours": 0.42, "longest_run": "Our DFT code, PBE0 relaxation (20 atoms, 24 k-points, 4 steps): 33 s on 16 vCPUs (AMD EPYC)"}, {"method": "r²SCAN0", "program": "our DFT code", "values": {"volume": 10.11, "a": 5.238, "b": 7.392, "c": 5.224}, "vCPU_hours": 0.54, "longest_run": "Our DFT code, r²SCAN0 relaxation (20 atoms, 24 k-points, 5 steps): 57 s on 16 vCPUs (Intel Xeon)"}, {"method": "r²SCANh", "program": "our DFT code", "values": {"volume": 10.25, "a": 5.265, "b": 7.425, "c": 5.245}, "vCPU_hours": 0.19, "H100_GPU_hours": 0.0015, "longest_run": "Our DFT code, r²SCAN single point (20 atoms, 200 k-points): 21 s on 4 vCPUs (AMD EPYC)"}], "quantum Monte Carlo and coupled clusters": [{"method": "AFQMC", "program": "Our DFT code; VASP 6.6.1", "structure_from": "r²SCAN", "calculation": "AFQMC on the volume", "qualified_as": {"volume": "in a supercell of 20 atoms, carried to the infinite crystal by the RPA"}, "uncertainty_of_the_calculation": {"volume": 0.11}, "notes": ["Our DFT code calculated the energy by auxiliary-field quantum Monte Carlo (AFQMC) at 9.37, 10.36 and 11.44 Å³ per atom, in a supercell of 20 atoms at one k-point, with a basis made from PBEsol's orbitals. VASP carried it to the infinite crystal by the random-phase approximation (RPA) on Hartree–Fock orbitals. The cell's shape changes as it does under a slight pressure in r²SCAN. At each volume, r²SCAN relaxed the atoms."], "values": {"volume": 10.36}}]}, "without_a_value": [{"methods": ["OFR2 in VASP"], "why": "Our set-up doesn't run it."}]}